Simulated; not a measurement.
{"formula": "CaMg3Si4O12", "space_group": "C2", "property": "piezoelectric response", "method": {"name": "r²SCAN, from the Berry phases and stresses of strained cells, the Born charges and the vibrations at Γ, at 0 K", "program": "dft", "known_error": "In our tests of r²SCAN on three crystals like wurtzite, d₃₃ was 2 to 20% from the measured one, and a soft crystal's coefficients, or those whose electrons' and atoms' parts largely cancel, can be much further off."}, "notes": ["The coefficients are the independent ones of one domain, in Voigt's notation, with x along a and y in the plane of a and b. e is for a held strain, and d for a free crystal. Both change sign in the inverted crystal.", "The remaining notes are on the crystal's structure and ground state.", "The gap in r²SCAN is typically 20 to 30% too narrow, by our tests."], "structure": {"cell": {"a": 9.721, "b": 8.889, "c": 5.247, "beta": 107.2}, "sites": [["Ca", "2a", 0, 0.0005, 0], ["Mg", "2a", 0, 0.6086, 0], ["Mg", "2b", 0, 0.447, 0.5], ["Mg", "2b", 0, 0.7966, 0.5], ["Si", "4c", 0.2068, 0.2908, 1.0033], ["Si", "4c", 0.2103, 0.1064, 0.5109], ["O", "4c", 0.1157, 0.6105, 0.3944], ["O", "4c", 0.1199, 0.7896, 0.8969], ["O", "4c", 0.1231, 0.4432, 0.8887], ["O", "4c", 0.1388, 0.9467, 0.4226], ["O", "4c", 0.1476, 0.2179, 0.2443], ["O", "4c", 0.1495, 0.1699, 0.7521]], "relaxed_in": "r²SCAN", "starting_structure": "a calculated one from the Materials Project"}, "values": {"largest_longitudinal_e_C_per_m2": 0.35, "largest_longitudinal_d_pC_per_N": 2.2, "largest_shear_d_pC_per_N": 3.4, "size_of_hydrostatic_d_pC_per_N": 1.4, "largest_longitudinal_g_mV_m_per_N": 32.8, "largest_thickness_coupling_k2_percent": 1.1, "largest_shear_thickness_coupling_k2_percent": 0.9, "largest_clamped_film_e31f_C_per_m2": 0.28, "largest_harvesting_figure_GPa": 1.2, "e_C_per_m2": {"e14": 0.16, "e16": 0.07, "e21": 0.19, "e22": 0.35, "e23": -0.08, "e25": 0.12, "e34": -0.08, "e36": -0.01}, "d_pC_per_N": {"d14": 1.9, "d16": 0.7, "d21": 0.2, "d22": 2.2, "d23": -1.0, "d25": 2.2, "d34": -1.0, "d36": 0.0}, "elastic_constants_GPa": {"C11": 202, "C12": 67.1, "C13": 52.5, "C22": 161, "C23": 63.8, "C33": 289, "C44": 83.3, "C55": 44.7, "C66": 70.6, "C15": 27.0, "C25": 21.0, "C35": 31.7, "C46": 10.7}}, "ground_state": {"method": "r²SCAN", "program": "dft", "energy_above_hull_meV_per_atom": 16, "magnetic_order": "none"}, "notes_on_the_results": {"notes": ["The longitudinal e is largest in size along b, at +0.35 C/m². Of that, +0.05 comes from the electrons with the atoms held, and +0.30 from the atoms' shifts, to which the vibration at 348 cm⁻¹ (54% Mg and 42% O, by kinetic energy) gives +0.16.", "A plate's most nearly longitudinal thickness vibration has a coupling k² of up to 1.1%, with the plate's normal along b. Along it, the static permittivity with the cell held is 7.5, and the stiffness against stretching is 161 GPa. A shear thickness vibration's k² is up to 0.9%, with the normal along (x, y, z) = (0.04, 0.86, 0.50). Its motion is along (x, y, z) = (0.01, −0.69, 0.72), with an e of 0.21 C/m² in size and a stiffness at zero field of 74.1 GPa. The static permittivity along that normal is 7.3.", "In a film that its substrate holds in the plane, the transverse coefficient e₃₁,f, which is the charge on its faces for a stretch in the plane, is up to 0.28 C/m² in size, with the film's normal along (x, y, z) = (−0.42, 0.53, 0.74). With that normal, e₃₁,f is +0.28 C/m² for a stretch along (x, y, z) = (−0.26, 0.71, −0.66), against +0.10 for one across that. Of the +0.28, 0.00 comes from the electrons with the atoms held, and +0.28 from the atoms' shifts, to which the vibration at 125 cm⁻¹ (42% Ca, 33% O and 19% Si, by kinetic energy) gives +0.15. The harvesting figure e₃₁,f²/ε is up to 1.2 GPa, with the normal along (x, y, z) = (−0.36, 0.55, 0.75), where the film's relative permittivity is 7.4.", "In size, the largest longitudinal d is 2.2 pC/N, along b. The largest voltage coefficient g of a plate with electrodes on its faces, which is d over the free crystal's permittivity, both along its normal, is 32.8 mV m/N, along b. The largest shear coefficient of any cut is 3.4 pC/N in size, with the field along (x, y, z) = (−0.41, 0.83, 0.39), and the shear in a plane that contains the field. The hydrostatic coefficient, which is the polarisation that an equal pressure on all sides gives, is 1.4 pC/N in size. For a field along the polar axis, in whichever sense gives the larger result, the least of the three principal strain coefficients is −1.7 pC/N."]}, "run_times": {"this_property": ["r²SCAN DFPT Γ-point phonons, permittivity and Born charges with their ground state (20 atoms, 45 k-points, further k-points of its own for the field's response): 1.9 min on 4 vCPUs (AMD EPYC 9R45).", "r²SCAN single point with Berry-phase polarisation, 5 runs (20 atoms, 80 k-points): 16 to 17 s each on 4 vCPUs (AMD EPYC), summing to 82 s.", "r²SCAN single point with Berry-phase polarisation, 4 runs (20 atoms, 80 k-points): 8 to 14 s each on 16 vCPUs, summing to 44 s.", "Together these used 25 vCPU-minutes."]}}